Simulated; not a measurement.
{"formula": "LuIr2", "space_group": "Fd-3m", "property": "relaxed structure and ground state", "method": {"name": "SCAN", "program": "VASP 6.6.1", "in_general": "The crystal is relaxed with density functional theory in VASP, a plane-wave PAW code, using SCAN, a meta-GGA functional, with spin. DFT starts from a learned potential's guess (PET-MAD or PET-OMat) where that lies near the starting structure, and from the starting structure too where the guess goes far. A few collinear magnetic orders are tried wherever a moment survives, and the relaxation keeps the starting symmetry unless such an order lowers it. All this is at 0 K, for perfectly ordered crystals, without zero-point energy, spin–orbit coupling, a Hubbard U or long-range dispersion forces. VASP gives the energies, forces and stresses, and our own optimiser moves the atoms and the cell, with the stress corrected for the finite cutoff."}, "values": {"volume_Å3_per_atom": 16.88, "density_g_per_cm3": 18.34, "formation_energy_eV_per_atom": -0.952, "band_gap_eV": 0.0, "magnetic_order": "none"}, "structure": {"origin_choice": 2, "cell": {"a": 7.4}, "sites": [["Lu", "8a", 0.125, 0.125, 0.125], ["Ir", "16d", 0.5, 0.5, 0.5]], "relaxed_in": "SCAN", "starting_structure": "a measured one from the Crystallography Open Database", "before_relaxation": {"space_group": "Fd-3m", "origin_choice": 2, "cell": {"a": 7.453}, "sites": [["Lu", "8a", 0.125, 0.125, 0.125], ["Ir", "16d", 0.5, 0.5, 0.5]]}}, "measured": ["Measured at an unlisted temperature: a = 7.453 Å (Takano et al., Solid State Communications 61, 611, 1987; COD 1522985). The relaxed volume is 2.1% smaller."], "notes_on_the_results": {"notes": ["Relaxed LuIr₂: space group Fd-3m, 6 atoms in the primitive cell, 16.88 Å³ per atom, 18.34 g/cm³", "Neighbours: Lu has 12 Ir at 3.07 Å and 4 Lu at 3.20 Å. Ir has 6 Ir at 2.62 Å and 6 Lu at 3.07 Å [icosahedron].", "Formation energy: −0.952 eV per atom, from hcp Lu (space group P6_3/mmc, ferromagnetic in SCAN, unlike the real metal) and fcc Ir (space group Fm-3m).", "Magnetism: no moments. No lower state came from starting with parallel spins.", "Band gap (SCAN): none, so it is a metal. The density of states at the Fermi level, averaged over about 0.1 eV, is 0.59 per eV per atom."]}, "run_times": {"this_calculation": ["VASP, SCAN single point, 4 runs (6 atoms): from 1.8 min (6×6×6 k-mesh, light settings) to 6.8 min (6×6×6 k-mesh, spin-polarised, light settings) on 4 vCPUs, summing to 16 min.", "The learned potential PET-OMat, finite-difference Hessian to precondition DFT's relaxation (6 atoms): 11 s on 4 vCPUs (Intel Xeon).", "VASP, SCAN relaxation (6 atoms, 6×6×6 k-mesh, 2 steps): 2.2 min on 16 vCPUs (AMD EPYC).", "VASP, SCAN single point with band energies (6 atoms, 432 k-points, bands at 45 k-points): 3.2 min on 16 vCPUs (AMD EPYC).", "Together these used 2.5 vCPU-hours."]}}